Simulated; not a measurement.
{"formula": "Ca3Ni2Ge4", "space_group": "C2/m", "property": "Bader charges", "method": {"name": "r²SCAN, with Bader's analysis of the density", "program": "our DFT code", "known_error": "In our tests on over 100 crystals, our DFT code's and VASP's mean charges of an element differed by 0.01 e in the median, and by about 0.3 e at most, in perchlorates, where our DFT code's match a calculation with all the electrons."}, "notes": ["A Bader charge is not an oxidation state: in a salt it's usually smaller, and in an alloy it also counts how the atoms share the space.", "Our own script averages the atoms' charges, and gives any maximum of the density on a bond between two like atoms of a non-metal or metalloid to those atoms.", "Electrons between the atoms, as in an electride, count as an atom's unless the density has a maximum there."], "values": {"mean_charges_e": {"Ca": 1.42, "Ni": -0.63, "Ge": -0.75}, "mean_basin_volumes_Å3": {"Ca": 14.3, "Ni": 20.1, "Ge": 26.0}}, "structure": {"cell": {"a": 11.349, "b": 3.958, "c": 8.417, "beta": 97.93}, "sites": [["Ca", "2a", 0, 0, 0], ["Ca", "4i", 0.335, 0, 0.3394], ["Ni", "4i", 0.3908, 0, 0.7212], ["Ge", "4i", 0.0573, 0, 0.3818], ["Ge", "4i", 0.2839, 0, 0.9307]], "relaxed_in": "r²SCAN", "starting_structure": "a calculated one from the Alexandria database"}, "ground_state": {"method": "r²SCAN", "program": "our DFT code", "energy_above_hull_meV_per_atom": 48, "magnetic_order": "none"}, "notes_on_the_results": {"notes": ["The remaining notes are on the crystal's structure and ground state.", "Another structure of this formula, one from Alexandria in space group C2/m too but with its atoms arranged differently, lies 8 meV per atom below the crystal."]}, "run_times": {"this_property": ["Our DFT code, r²SCAN single point with Bader charges (9 atoms, 540 k-points): 26 s on 16 vCPUs (Intel Xeon)."]}}